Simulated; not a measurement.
{"formula": "Zn3V4(PO4)6", "space_group": "P-1", "property": "infrared spectrum", "method": {"name": "r²SCAN+U (U = 1 eV on V), from the harmonic vibrations at Γ and the Born charges, with those charges from Berry phases, and with the electronic permittivity in HSE06", "program": "dft", "known_error": "In our tests of r²SCAN on 200 measured infrared and Raman lines of 41 crystals, half of the frequencies were within 1.6% and nine in ten within 7%, soft ones worst, but no intensity was compared with a measurement; none of those tests was on a magnet."}, "notes": ["In our tests HSE06's electronic permittivity was 5% below the measured one in MnO, and 7 to 25% below PBEsol+U's in four oxides.", "By symmetry, the optical modes are 54Ag, seen in Raman spectra alone; and 54Au, seen in infrared spectra alone.", "Only a few kinds of bond are examined in naming a mode's motion, so it may also stretch others.", "The lines are at their harmonic, transverse frequencies. Stability away from Γ wasn't calculated. Intensities are areas, averaged over directions and for a mole of the formula as it's written. A relative one has the largest as 100, and is null where symmetry forbids the line. Only the main shares of the kinetic energy are given.", "The remaining notes are on the crystal's structure and ground state.", "In our tests on oxides, the gap in r²SCAN with a U missed measured ones by 0.5 eV on average, and was about as often too wide as too narrow.", "r²SCAN+U can choose the wrong magnetic order, or give one to a crystal that really has none."], "caution": "Some of these results are doubtful; see the notes after them.", "values": {"infrared_active_lines": 54, "strongest_line_cm-1": 1154, "its_intensity_km_per_mol": 3934, "total_intensity_km_per_mol": 34790, "highest_polar_longitudinal_frequency_cm-1": 1257, "lines": [{"frequency_cm-1": 89, "symmetry": "Au", "relative_intensity": 2, "raman_active": false, "kinetic_energy": "Zn 91%"}, {"frequency_cm-1": 99, "symmetry": "Au", "relative_intensity": 4, "raman_active": false, "kinetic_energy": "Zn 82%"}, {"frequency_cm-1": 106, "symmetry": "Ag", "relative_intensity": null, "raman_active": true, "kinetic_energy": "Zn 55%, O 32%"}, {"frequency_cm-1": 112, "symmetry": "Ag", "relative_intensity": null, "raman_active": true, "kinetic_energy": "Zn 45%, O 29%, V 18%"}, {"frequency_cm-1": 115, "symmetry": "Ag", "relative_intensity": null, "raman_active": true, "kinetic_energy": "Zn 47%, O 36%"}, {"frequency_cm-1": 119, "symmetry": "Au", "relative_intensity": 0, "raman_active": false, "kinetic_energy": "Zn 75%"}, {"frequency_cm-1": 131, "symmetry": "Au", "relative_intensity": 1, "raman_active": false, "kinetic_energy": "O 58%, V 24%"}, {"frequency_cm-1": 133, "symmetry": "Ag", "relative_intensity": null, "raman_active": true, "kinetic_energy": "O 47%, V 26%"}, {"frequency_cm-1": 143, "symmetry": "Ag", "relative_intensity": null, "raman_active": true, "kinetic_energy": "O 56%, Zn 24%"}, {"frequency_cm-1": 145, "symmetry": "Au", "relative_intensity": 5, "raman_active": false, "kinetic_energy": "Zn 49%, O 35%"}, {"frequency_cm-1": 150, "symmetry": "Au", "relative_intensity": 0, "raman_active": false, "kinetic_energy": "O 65%, Zn 25%"}, {"frequency_cm-1": 150, "symmetry": "Ag", "relative_intensity": null, "raman_active": true, "kinetic_energy": "O 75%"}, {"frequency_cm-1": 161, "symmetry": "Au", "relative_intensity": 2, "raman_active": false, "kinetic_energy": "O 47%, Zn 26%"}, {"frequency_cm-1": 171, "symmetry": "Ag", "relative_intensity": null, "raman_active": true, "kinetic_energy": "O 69%"}, {"frequency_cm-1": 178, "symmetry": "Au", "relative_intensity": 0, "raman_active": false, "kinetic_energy": "O 65%"}, {"frequency_cm-1": 181, "symmetry": "Ag", "relative_intensity": null, "raman_active": true, "kinetic_energy": "O 59%, V 16%"}, {"frequency_cm-1": 194, "symmetry": "Au", "relative_intensity": 0, "raman_active": false, "kinetic_energy": "O 58%, Zn 27%"}, {"frequency_cm-1": 196, "symmetry": "Ag", "relative_intensity": null, "raman_active": true, "kinetic_energy": "O 78%"}, {"frequency_cm-1": 197, "symmetry": "Au", "relative_intensity": 0, "raman_active": false, "kinetic_energy": "O 44%, V 27%, Zn 19%"}, {"frequency_cm-1": 200, "symmetry": "Ag", "relative_intensity": null, "raman_active": true, "kinetic_energy": "O 51%, V 23%, P 17%"}, {"frequency_cm-1": 213, "symmetry": "Ag", "relative_intensity": null, "raman_active": true, "kinetic_energy": "O 61%, V 26%"}, {"frequency_cm-1": 214, "symmetry": "Au", "relative_intensity": 3, "raman_active": false, "kinetic_energy": "O 67%, P 17%"}, {"frequency_cm-1": 223, "symmetry": "Ag", "relative_intensity": null, "raman_active": true, "kinetic_energy": "O 69%, P 20%", "motion": "shifts PO₄ groups"}, {"frequency_cm-1": 228, "symmetry": "Ag", "relative_intensity": null, "raman_active": true, "kinetic_energy": "O 48%, V 26%, P 19%"}, {"frequency_cm-1": 229, "symmetry": "Au", "relative_intensity": 5, "raman_active": false, "kinetic_energy": "O 75%"}, {"frequency_cm-1": 231, "symmetry": "Au", "relative_intensity": 2, "raman_active": false, "kinetic_energy": "O 73%"}, {"frequency_cm-1": 236, "symmetry": "Au", "relative_intensity": 2, "raman_active": false, "kinetic_energy": "O 52%, V 23%, P 17%"}, {"frequency_cm-1": 238, "symmetry": "Ag", "relative_intensity": null, "raman_active": true, "kinetic_energy": "O 60%, V 24%"}, {"frequency_cm-1": 248, "symmetry": "Ag", "relative_intensity": null, "raman_active": true, "kinetic_energy": "O 55%, V 22%, P 15%"}, {"frequency_cm-1": 253, "symmetry": "Au", "relative_intensity": 5, "raman_active": false, "kinetic_energy": "O 67%, V 15%"}, {"frequency_cm-1": 259, "symmetry": "Au", "relative_intensity": 10, "raman_active": false, "kinetic_energy": "O 69%, V 25%"}, {"frequency_cm-1": 263, "symmetry": "Ag", "relative_intensity": null, "raman_active": true, "kinetic_energy": "O 48%, V 29%, P 17%"}, {"frequency_cm-1": 268, "symmetry": "Ag", "relative_intensity": null, "raman_active": true, "kinetic_energy": "O 62%, V 25%"}, {"frequency_cm-1": 275, "symmetry": "Au", "relative_intensity": 6, "raman_active": false, "kinetic_energy": "O 55%, V 31%"}, {"frequency_cm-1": 277, "symmetry": "Au", "relative_intensity": 8, "raman_active": false, "kinetic_energy": "O 71%"}, {"frequency_cm-1": 280, "symmetry": "Ag", "relative_intensity": null, "raman_active": true, "kinetic_energy": "O 80%", "motion": "turns PO₄ groups"}, {"frequency_cm-1": 287, "symmetry": "Ag", "relative_intensity": null, "raman_active": true, "kinetic_energy": "O 64%, V 24%"}, {"frequency_cm-1": 296, "symmetry": "Au", "relative_intensity": 6, "raman_active": false, "kinetic_energy": "O 84%", "motion": "turns PO₄ groups"}, {"frequency_cm-1": 300, "symmetry": "Ag", "relative_intensity": null, "raman_active": true, "kinetic_energy": "O 46%, V 40%"}, {"frequency_cm-1": 309, "symmetry": "Au", "relative_intensity": 2, "raman_active": false, "kinetic_energy": "O 46%, V 36%"}, {"frequency_cm-1": 319, "symmetry": "Ag", "relative_intensity": null, "raman_active": true, "kinetic_energy": "O 72%"}, {"frequency_cm-1": 323, "symmetry": "Au", "relative_intensity": 10, "raman_active": false, "kinetic_energy": "O 65%, V 16%"}, {"frequency_cm-1": 329, "symmetry": "Ag", "relative_intensity": null, "raman_active": true, "kinetic_energy": "O 76%"}, {"frequency_cm-1": 332, "symmetry": "Au", "relative_intensity": 5, "raman_active": false, "kinetic_energy": "O 59%, V 23%"}, {"frequency_cm-1": 343, "symmetry": "Au", "relative_intensity": 11, "raman_active": false, "kinetic_energy": "O 67%, V 15%"}, {"frequency_cm-1": 355, "symmetry": "Ag", "relative_intensity": null, "raman_active": true, "kinetic_energy": "O 47%, V 41%"}, {"frequency_cm-1": 362, "symmetry": "Au", "relative_intensity": 29, "raman_active": false, "kinetic_energy": "O 61%, V 31%"}, {"frequency_cm-1": 368, "symmetry": "Ag", "relative_intensity": null, "raman_active": true, "kinetic_energy": "O 61%, V 32%"}, {"frequency_cm-1": 378, "symmetry": "Ag", "relative_intensity": null, "raman_active": true, "kinetic_energy": "O 87%", "motion": "bends PO₄ groups"}, {"frequency_cm-1": 380, "symmetry": "Au", "relative_intensity": 25, "raman_active": false, "kinetic_energy": "O 56%, V 32%", "motion": "stretches V–O"}, {"frequency_cm-1": 388, "symmetry": "Ag", "relative_intensity": null, "raman_active": true, "kinetic_energy": "O 70%, V 24%"}, {"frequency_cm-1": 394, "symmetry": "Au", "relative_intensity": 30, "raman_active": false, "kinetic_energy": "O 72%, V 22%", "motion": "stretches V–O"}, {"frequency_cm-1": 395, "symmetry": "Ag", "relative_intensity": null, "raman_active": true, "kinetic_energy": "O 65%, V 29%"}, {"frequency_cm-1": 398, "symmetry": "Au", "relative_intensity": 15, "raman_active": false, "kinetic_energy": "O 78%", "motion": "bends PO₄ groups"}, {"frequency_cm-1": 409, "symmetry": "Ag", "relative_intensity": null, "raman_active": true, "kinetic_energy": "O 61%, V 27%", "motion": "stretches V–O"}, {"frequency_cm-1": 426, "symmetry": "Ag", "relative_intensity": null, "raman_active": true, "kinetic_energy": "O 87%", "motion": "bends PO₄ groups"}, {"frequency_cm-1": 427, "symmetry": "Au", "relative_intensity": 2, "raman_active": false, "kinetic_energy": "O 84%", "motion": "bends PO₄ groups"}, {"frequency_cm-1": 433, "symmetry": "Au", "relative_intensity": 21, "raman_active": false, "kinetic_energy": "O 57%, V 36%", "motion": "stretches V–O"}, {"frequency_cm-1": 452, "symmetry": "Ag", "relative_intensity": null, "raman_active": true, "kinetic_energy": "O 90%", "motion": "bends PO₄ groups"}, {"frequency_cm-1": 455, "symmetry": "Au", "relative_intensity": 5, "raman_active": false, "kinetic_energy": "O 83%", "motion": "bends PO₄ groups"}, {"frequency_cm-1": 465, "symmetry": "Au", "relative_intensity": 2, "raman_active": false, "kinetic_energy": "O 91%", "motion": "bends PO₄ groups"}, {"frequency_cm-1": 465, "symmetry": "Ag", "relative_intensity": null, "raman_active": true, "kinetic_energy": "O 91%", "motion": "bends PO₄ groups"}, {"frequency_cm-1": 485, "symmetry": "Ag", "relative_intensity": null, "raman_active": true, "kinetic_energy": "O 91%", "motion": "bends PO₄ groups"}, {"frequency_cm-1": 489, "symmetry": "Au", "relative_intensity": 2, "raman_active": false, "kinetic_energy": "O 85%", "motion": "bends PO₄ groups"}, {"frequency_cm-1": 526, "symmetry": "Ag", "relative_intensity": null, "raman_active": true, "kinetic_energy": "O 94%", "motion": "bends PO₄ groups"}, {"frequency_cm-1": 541, "symmetry": "Au", "relative_intensity": 1, "raman_active": false, "kinetic_energy": "O 84%", "motion": "bends PO₄ groups"}, {"frequency_cm-1": 544, "symmetry": "Ag", "relative_intensity": null, "raman_active": true, "kinetic_energy": "O 61%, P 34%", "motion": "bends PO₄ groups"}, {"frequency_cm-1": 546, "symmetry": "Au", "relative_intensity": 14, "raman_active": false, "kinetic_energy": "O 63%, P 31%", "motion": "bends PO₄ groups"}, {"frequency_cm-1": 555, "symmetry": "Au", "relative_intensity": 3, "raman_active": false, "kinetic_energy": "O 68%, P 25%", "motion": "bends PO₄ groups"}, {"frequency_cm-1": 560, "symmetry": "Au", "relative_intensity": 4, "raman_active": false, "kinetic_energy": "O 69%, P 28%", "motion": "bends PO₄ groups"}, {"frequency_cm-1": 566, "symmetry": "Ag", "relative_intensity": null, "raman_active": true, "kinetic_energy": "O 73%, P 22%", "motion": "bends PO₄ groups"}, {"frequency_cm-1": 575, "symmetry": "Ag", "relative_intensity": null, "raman_active": true, "kinetic_energy": "O 69%, P 25%", "motion": "bends PO₄ groups"}, {"frequency_cm-1": 576, "symmetry": "Au", "relative_intensity": 4, "raman_active": false, "kinetic_energy": "O 70%, P 25%", "motion": "bends PO₄ groups"}, {"frequency_cm-1": 589, "symmetry": "Ag", "relative_intensity": null, "raman_active": true, "kinetic_energy": "O 68%, P 24%", "motion": "bends PO₄ groups"}, {"frequency_cm-1": 601, "symmetry": "Au", "relative_intensity": 23, "raman_active": false, "kinetic_energy": "O 79%, P 20%", "motion": "bends PO₄ groups"}, {"frequency_cm-1": 610, "symmetry": "Ag", "relative_intensity": null, "raman_active": true, "kinetic_energy": "O 75%, P 21%", "motion": "bends PO₄ groups"}, {"frequency_cm-1": 616, "symmetry": "Ag", "relative_intensity": null, "raman_active": true, "kinetic_energy": "O 74%, P 24%", "motion": "bends PO₄ groups"}, {"frequency_cm-1": 617, "symmetry": "Au", "relative_intensity": 11, "raman_active": false, "kinetic_energy": "O 71%, P 23%", "motion": "bends PO₄ groups"}, {"frequency_cm-1": 625, "symmetry": "Au", "relative_intensity": 2, "raman_active": false, "kinetic_energy": "O 73%, P 24%", "motion": "bends PO₄ groups"}, {"frequency_cm-1": 627, "symmetry": "Ag", "relative_intensity": null, "raman_active": true, "kinetic_energy": "O 75%, P 21%", "motion": "bends PO₄ groups"}, {"frequency_cm-1": 634, "symmetry": "Ag", "relative_intensity": null, "raman_active": true, "kinetic_energy": "O 77%, P 19%", "motion": "bends PO₄ groups"}, {"frequency_cm-1": 644, "symmetry": "Ag", "relative_intensity": null, "raman_active": true, "kinetic_energy": "O 69%, P 25%", "motion": "bends PO₄ groups"}, {"frequency_cm-1": 645, "symmetry": "Au", "relative_intensity": 9, "raman_active": false, "kinetic_energy": "O 80%, P 16%", "motion": "bends PO₄ groups"}, {"frequency_cm-1": 650, "symmetry": "Au", "relative_intensity": 1, "raman_active": false, "kinetic_energy": "O 66%, P 26%", "motion": "bends PO₄ groups"}, {"frequency_cm-1": 905, "symmetry": "Au", "relative_intensity": 87, "raman_active": false, "kinetic_energy": "O 65%, P 35%", "motion": "stretches P–O antisymmetrically"}, {"frequency_cm-1": 923, "symmetry": "Au", "relative_intensity": 84, "raman_active": false, "kinetic_energy": "O 71%, P 29%", "motion": "stretches P–O"}, {"frequency_cm-1": 923, "symmetry": "Ag", "relative_intensity": null, "raman_active": true, "kinetic_energy": "O 65%, P 34%", "motion": "stretches P–O antisymmetrically"}, {"frequency_cm-1": 938, "symmetry": "Au", "relative_intensity": 87, "raman_active": false, "kinetic_energy": "O 69%, P 31%", "motion": "stretches P–O antisymmetrically"}, {"frequency_cm-1": 940, "symmetry": "Ag", "relative_intensity": null, "raman_active": true, "kinetic_energy": "O 65%, P 34%", "motion": "stretches P–O antisymmetrically"}, {"frequency_cm-1": 948, "symmetry": "Ag", "relative_intensity": null, "raman_active": true, "kinetic_energy": "O 67%, P 32%", "motion": "stretches P–O antisymmetrically"}, {"frequency_cm-1": 951, "symmetry": "Au", "relative_intensity": 31, "raman_active": false, "kinetic_energy": "O 71%, P 28%", "motion": "stretches P–O"}, {"frequency_cm-1": 958, "symmetry": "Ag", "relative_intensity": null, "raman_active": true, "kinetic_energy": "O 81%, P 18%", "motion": "stretches P–O"}, {"frequency_cm-1": 974, "symmetry": "Ag", "relative_intensity": null, "raman_active": true, "kinetic_energy": "O 82%, P 18%", "motion": "stretches P–O"}, {"frequency_cm-1": 976, "symmetry": "Au", "relative_intensity": 37, "raman_active": false, "kinetic_energy": "O 79%, P 20%", "motion": "stretches P–O"}, {"frequency_cm-1": 997, "symmetry": "Au", "relative_intensity": 35, "raman_active": false, "kinetic_energy": "O 75%, P 25%", "motion": "stretches P–O"}, {"frequency_cm-1": 1004, "symmetry": "Ag", "relative_intensity": null, "raman_active": true, "kinetic_energy": "O 73%, P 27%", "motion": "stretches P–O"}, {"frequency_cm-1": 1008, "symmetry": "Ag", "relative_intensity": null, "raman_active": true, "kinetic_energy": "O 71%, P 29%", "motion": "stretches P–O antisymmetrically"}, {"frequency_cm-1": 1010, "symmetry": "Au", "relative_intensity": 14, "raman_active": false, "kinetic_energy": "O 74%, P 26%", "motion": "stretches P–O"}, {"frequency_cm-1": 1013, "symmetry": "Ag", "relative_intensity": null, "raman_active": true, "kinetic_energy": "O 66%, P 34%", "motion": "stretches P–O antisymmetrically"}, {"frequency_cm-1": 1022, "symmetry": "Au", "relative_intensity": 11, "raman_active": false, "kinetic_energy": "O 68%, P 31%", "motion": "stretches P–O antisymmetrically"}, {"frequency_cm-1": 1066, "symmetry": "Au", "relative_intensity": 27, "raman_active": false, "kinetic_energy": "O 79%, P 21%", "motion": "stretches P–O"}, {"frequency_cm-1": 1070, "symmetry": "Ag", "relative_intensity": null, "raman_active": true, "kinetic_energy": "O 77%, P 23%", "motion": "stretches P–O"}, {"frequency_cm-1": 1091, "symmetry": "Ag", "relative_intensity": null, "raman_active": true, "kinetic_energy": "O 68%, P 32%", "motion": "stretches P–O antisymmetrically"}, {"frequency_cm-1": 1103, "symmetry": "Au", "relative_intensity": 67, "raman_active": false, "kinetic_energy": "O 64%, P 35%", "motion": "stretches P–O antisymmetrically"}, {"frequency_cm-1": 1154, "symmetry": "Au", "relative_intensity": 100, "raman_active": false, "kinetic_energy": "O 66%, P 34%", "motion": "stretches P–O antisymmetrically"}, {"frequency_cm-1": 1170, "symmetry": "Ag", "relative_intensity": null, "raman_active": true, "kinetic_energy": "O 65%, P 35%", "motion": "stretches P–O antisymmetrically"}, {"frequency_cm-1": 1200, "symmetry": "Au", "relative_intensity": 10, "raman_active": false, "kinetic_energy": "O 62%, P 38%", "motion": "stretches P–O antisymmetrically"}, {"frequency_cm-1": 1212, "symmetry": "Ag", "relative_intensity": null, "raman_active": true, "kinetic_energy": "O 62%, P 37%", "motion": "stretches P–O antisymmetrically"}]}, "structure": {"cell": {"a": 6.366, "b": 7.861, "c": 9.366, "alpha": 105.64, "beta": 108.58, "gamma": 101.09}, "sites": [["Zn", "1a", 0, 0, 0], ["Zn", "2i", 0.2831, 0.8129, 0.293], ["V", "2i", 0.0444, 0.7148, 0.5223], ["V", "2i", 0.3894, 0.4618, 0.1143], ["P", "2i", 0.0867, 0.5917, 0.8337], ["P", "2i", 0.2277, 0.1437, 0.7683], ["P", "2i", 0.3964, 0.2305, 0.3676], ["O", "2i", 0.0164, 0.1795, 0.6571], ["O", "2i", 0.0628, 0.5416, 0.6548], ["O", "2i", 0.1035, 0.7885, 0.9129], ["O", "2i", 0.1238, 0.5407, 0.1626], ["O", "2i", 0.2151, 0.9428, 0.708], ["O", "2i", 0.2286, 0.201, 0.9409], ["O", "2i", 0.2454, 0.2789, 0.4602], ["O", "2i", 0.2754, 0.0343, 0.2374], ["O", "2i", 0.3075, 0.5427, 0.9197], ["O", "2i", 0.3688, 0.762, 0.5059], ["O", "2i", 0.449, 0.3642, 0.2833], ["O", "2i", 0.4558, 0.2645, 0.7705]], "relaxed_in": "r²SCAN+U (U = 1 eV on V)", "starting_structure": "a measured one from the Crystallography Open Database"}, "ground_state": {"method": "r²SCAN+U", "program": "dft", "energy_above_hull_meV_per_atom": 0, "magnetic_order": "antiferromagnetic"}, "notes_on_the_results": {"notes": ["The second strongest line, at 905 cm⁻¹, is 87% as strong as the strongest, so a small error could make them change places.", "The Born charges, as means over directions and each element's atoms, are 2.44 for Zn, 3.71 for V, 4.12 for P and −1.95 for O. A line's dipole needn't follow from the mean Born charges, since their principal values run from 1.96 to 3.00 for Zn, from 3.29 to 4.84 for P and from −4.18 to −0.97 for O."]}, "run_times": {"this_property": ["r²SCAN+U finite-difference Γ-point phonons with their ground state (74 atoms, 24 k-points, spin-polarised): 3.0 h on 16 vCPUs (Intel Xeon).", "r²SCAN+U single point with Berry-phase polarisation, 112 runs (74 atoms, 45 k-points, spin-polarised): 90 s to 9.4 min each on 16 vCPUs, summing to 9.3 h.", "HSE06 single point (74 atoms, 6 k-points, spin-polarised): 56 min on 16 vCPUs (Intel Xeon).", "HSE06 DFPT permittivity and Born charges with their ground state (74 atoms, 6 k-points, further k-points of its own for the field's response, spin-polarised): 31 min on 32 vCPUs (Intel Xeon).", "Together these used 228 vCPU-hours."]}}